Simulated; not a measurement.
{"formula": "BiO2", "space_group": "Pmc2_1", "property": "large polarons", "method": {"name": "r²SCAN, by Fröhlich's model and Feynman's solution of it, from the band masses, the Born charges and the vibrations at Γ", "program": "dft", "known_error": "In our tests on six simple semiconductors and halides, the electrons' coupling lay within 20% of the value that follows from measurements in five (listed by Devreese, arXiv:cond-mat/0004497) and was half of it in CuCl (whose measured phonon we took from memory), and holes, edges of d or f bands and compounds of Pb, Bi or Po weren't tested."}, "notes": ["Spin–orbit coupling is left out. Where an edge is made of the levels of Bi, other than s levels, it can change that carrier's mass severalfold, and the other values change with the mass.", "Masses are in electron masses, at the polar phonons' energy from each band edge, and α is the Fröhlich coupling. The model leaves out short-range forces, which can trap a carrier whatever its α.", "Here k is in the reciprocal vectors of the cell that is given."], "caution": "Some of these results are doubtful; see the notes after them.", "structure": {"cell": {"a": 3.413, "b": 11.507, "c": 10.723}, "sites": [["Bi", "2a", 0, 0.1807, 0], ["Bi", "2a", 0, 0.3056, 0.4818], ["Bi", "2b", 0.5, 0.0928, 0.6482], ["Bi", "2b", 0.5, 0.399, 0.1583], ["O", "2a", 0, -0.0089, 0.5463], ["O", "2a", 0, 0.2234, 0.6569], ["O", "2a", 0, 0.3621, 1.0216], ["O", "2a", 0, 0.352, 0.2985], ["O", "2b", 0.5, 0.1675, 0.8791], ["O", "2b", 0.5, 0.2077, 0.1286], ["O", "2b", 0.5, 0.1847, 0.4634], ["O", "2b", 0.5, 0.4125, 0.5272]], "relaxed_in": "r²SCAN", "starting_structure": "a calculated one from the Materials Project"}, "values": {"electron_frohlich_coupling": 2.6, "electron_polaron_binding_meV": 120, "electron_polaron_mass_m_e": 2.5, "hole_frohlich_coupling": 4.64, "hole_polaron_binding_meV": 225, "hole_polaron_mass_m_e": null, "mean_longitudinal_polar_phonon_meV": 46}, "ground_state": {"method": "r²SCAN", "program": "dft", "energy_above_hull_meV_per_atom": 136, "magnetic_order": "none"}, "notes_on_the_results": {"notes": ["ε∞ is 5.54 and ε₀ is 16.2, and 1/ε∞ − 1/ε₀, as a mean over directions, is 0.118. The longitudinal polar modes that screen most lie between 20 and 78 meV. One mean stands for them only roughly.", "Electrons, at the zone-boundary point k = (0, 0.5, 0): the conductivity mass is 1.2, and α uses ⟨√m⟩² = 1.4. Summed over the polar modes, α is 2.60, and with a mean phonon of 44 meV the length √(ħ/2mω) is 7.8 Å. The polaron is bound by 120 meV, and its mass is 2.5. With the band's anisotropy, the coupling adds to the polaron's mass, to first order, as α = 3.44 would in a round band. By direction and band, the masses run from about 0.56 to 9.1 or more, so one mass stands for them only roughly. The band is no ellipsoid, and by a rough estimate its warping could change the polaron's mass by a tenth to a fifth.", "Holes, at the zone-boundary point k = (0.5, 0, 0): the conductivity mass is 3.5, and α uses ⟨√m⟩² = 4.5. Summed over the polar modes, α is 4.64, and with a mean phonon of 45 meV the length √(ħ/2mω) is 4.3 Å. The polaron is bound by 225 meV, and its mass is 22. With the band's anisotropy, the coupling adds to the polaron's mass, to first order, as α = 6.46 would in a round band. By direction and band, the masses run from about 1.6 to 79 or more, so one mass stands for them only roughly. The polaron's mass counts as no value, since at so strong a coupling it rises steeply with any error in α, and the carrier may trap itself.", "Each band within 0.12 eV of an edge is calculated out to 0.4 Å⁻¹ from it, and interpolated smoothly between the calculated directions. The conductivity mass is from the carriers' mean squared speed in those bands, by Boltzmann's weights. Their kT is set to two fifths of the phonons' energy, so that a parabolic band's current would be carried at that energy.", "For the coupling and the range of masses, a band is taken as a parabola in each direction, which understates α and the polaron's mass where it flattens further out. Where it doesn't reach the phonons' energy, the parabola is fitted where it comes nearest to that, and is rough. In the coupling, a split-off band counts by its Boltzmann factor at 300 K, or is left out if it's over 0.04 eV away and flat in some direction. A polaron's mass is the conductivity mass times the factor that Feynman's whole solution gives for the ellipsoid that best fits its band.", "With so narrow a calculated gap, ε∞ and a light band's mass can be far off, and the polarons' values with them.", "The remaining notes are on the crystal's structure and ground state.", "The crystal's relaxation moved far from the starting structure.", "The crystal lies 136 meV per atom above another structure of this formula, a measured one (COD 9009765) in space group C2/c.", "At its size, the gap in r²SCAN is typically 20 to 40% too narrow, by our tests, and can be under half the real one."]}, "run_times": {"this_property": ["r²SCAN DFPT Γ-point phonons, permittivity and Born charges with their ground state (24 atoms, 81 k-points, 336-point k-mesh for the field's response in a reduced basis): 40 min on 16 vCPUs (AMD EPYC).", "r²SCAN single point with band energies, 2 runs (24 atoms, 24 k-points, bands at 56 k-points): 20 to 61 s each on 16 vCPUs (AMD EPYC).", "r²SCAN single point with band energies (24 atoms, 24 k-points, bands at 169 k-points): 6.0 min on 4 vCPUs (Intel Xeon).", "Together these used 11 vCPU-hours."]}}